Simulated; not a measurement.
{"formula": "Na6BeO4", "space_group": "P6_3mc", "property": "refractive index and optical absorption", "method": {"name": "r²SCAN by independent particles, moved to HSE06's gap, without excitons, local fields, phonons or spin–orbit coupling", "program": "dft", "known_error": "In our tests on 54 crystals with direct gaps over 1.2 eV, it missed the refractive index measured below the gap by 3% on average, while Abbe numbers were about a quarter too high, and absorption near the edge was often only half the measured."}, "notes": ["The onsets share the error of HSE06's gap. In our tests on 150 semiconductors to which it gave 1 to 4 eV, HSE06 missed the measured gap by 0.3 eV on average, and was up to about 1 eV too narrow in ionic ones.", "The remaining notes are on the crystal's structure and ground state.", "The gap in r²SCAN is typically 20 to 30% too narrow, by our tests."], "values": {"refractive_index_at_long_wavelengths": 1.63, "electronic_permittivity": 2.67, "refractive_index_at_589_nm": 1.67, "refractive_index_at_589_nm_by_polarisation": {"across c": 1.68, "along c": 1.65}, "birefringence_at_long_wavelengths": 0.024, "birefringence_at_589_nm": 0.03, "abbe_number": 20, "onset_of_direct_absorption_at_1_per_μm_eV": 3.69, "onset_above_band_gap_eV": 0.05, "onset_of_direct_absorption_at_10_per_μm_eV": 4.07, "direct_absorption_at_589_nm_per_μm": 0, "efficiency_of_an_ideal_solar_cell_0.5_μm_thick_by_direct_absorption_percent": 0.6}, "structure": {"cell": {"a": 7.203, "c": 5.677}, "sites": [["Na", "6c", 0.1448, 0.8552, 0], ["Na", "6c", 0.4672, 0.5328, 0.3223], ["Be", "2b", "1/3", "2/3", 0.716], ["O", "2b", "1/3", "2/3", 0.0134], ["O", "6c", 0.2018, 0.7982, 0.6157]], "relaxed_in": "r²SCAN", "starting_structure": "a calculated one from the Materials Project"}, "ground_state": {"method": "r²SCAN", "program": "dft", "energy_above_hull_meV_per_atom": 26, "magnetic_order": "none"}, "notes_on_the_results": {"notes": ["Every transition is moved up by 0.90 eV, which makes the least direct gap 3.65 eV, as in HSE06. That is also its band gap, to within 0.02 eV.", "The transition across r²SCAN's least direct gap, at Γ, is allowed: its Kane energy 2|p|²/m is 1.03 eV, as a mean over polarisations (0.00 across c and 3.1 along c). Another strong transition lies only 0.07 eV higher, and isn't counted.", "The polarisations' onsets lie close together: their spread, from where one reaches 1 per μm to where all do, is 0.06 eV.", "Up to 11 eV, the mean ε₂, smoothed by 0.1 eV, has peaks of 1.4 at 4.6 eV, 1.9 at 6.8 eV and 2.0 at 8.6 eV."]}, "run_times": {"this_property": ["HSE06 single point with band energies (22 atoms, 4×4×4 k-mesh, bands at 2 k-points): 70 s on 16 vCPUs (Intel Xeon).", "r²SCAN single point with independent-particle optics (22 atoms, 80 k-points, 139 bands, k·p interpolation between the k-points): 1.7 min on 4 vCPUs (Intel Xeon).", "r²SCAN single point with independent-particle optics (22 atoms, 80 k-points, 1 k-point for the optics, 33 empty bands): 40 s on 4 vCPUs (Intel Xeon).", "Together these used 28 vCPU-minutes."]}}